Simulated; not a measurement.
{"series": "In in conducting nitrides, on a metal's site", "what_changes": "the host", "about": "These values are gathered from the members' own records, and the series may have further members that aren't given here. A pair of members is compared in the methods that have both. The methods disagree on it if two put it in opposite orders, each by more than any stated margin, and it's otherwise too close to tell if one is within that margin. Signs are counted likewise. A percentage is null where the mean size is within the margin. Agreement between methods doesn't show that they're right.", "quantities": [{"quantity": "the solution energy from the guest's element, with the replaced atom going to its own pure element, in eV", "methods_and_checks": ["Calculated in the DFT code at 0 K, at r²SCAN's structures, which began from a learned potential's search. The other methods are single points. These solution energies haven't been checked against measurements."], "members": [{"member": "TiN (Ti site)", "r²SCAN": 5.99, "PBEsol": 6.26, "RPBE": 5.97, "optB86b-vdW": 6.22}, {"member": "Ti₂AlN (Al site)", "r²SCAN": 0.42, "PBEsol": 0.35, "RPBE": 0.56, "optB86b-vdW": 0.46}, {"member": "Ti₂AlN (Ti site)", "r²SCAN": 3.69, "PBEsol": 3.71, "RPBE": 3.62, "optB86b-vdW": 3.69}, {"member": "Ti₂N (Ti site)", "r²SCAN": 3.93, "PBEsol": 3.93, "RPBE": 3.86, "optB86b-vdW": 3.93}, {"member": "ordered TiAlN₂ (Al site)", "r²SCAN": 4.6, "PBEsol": 4.66, "RPBE": 4.57, "optB86b-vdW": 4.74}, {"member": "ordered TiAlN₂ (Ti site)", "r²SCAN": 5.45, "PBEsol": 5.6, "RPBE": 5.39, "optB86b-vdW": 5.62}, {"member": "ordered Ti₂CN (Ti site)", "r²SCAN": 6.1, "PBEsol": 6.33, "RPBE": 6.1, "optB86b-vdW": 6.3}, {"member": "V₂N (V site)", "r²SCAN": 4.21, "PBEsol": 4.24, "RPBE": 4.16}, {"member": "hexagonal VN (V site)", "r²SCAN": 6.81, "PBEsol": 6.87, "RPBE": 6.62, "optB86b-vdW": 6.81}, {"member": "ZrN (Zr site)", "r²SCAN": 5.08, "PBEsol": 5.34, "RPBE": 5.15, "optB86b-vdW": 5.34}, {"member": "Nb₂N (Nb site)", "PBEsol": 2.99, "RPBE": 2.98, "optB86b-vdW": 3.01}, {"member": "Nb₄N₃ (Nb site)", "r²SCAN": 3.47, "PBEsol": 3.73, "RPBE": 3.59, "optB86b-vdW": 3.66}, {"member": "hexagonal NbN (Nb site)", "r²SCAN": 5.17, "PBEsol": 5.07, "RPBE": 5.01, "optB86b-vdW": 5.11}, {"member": "orthorhombic MoN (Mo site)", "note": "Its own record lists a doubt.", "r²SCAN": 3.21, "PBEsol": 3.44, "RPBE": 3.34, "optB86b-vdW": 3.43}, {"member": "tetragonal Mo₂N (Mo site)", "note": "Its own record lists a doubt.", "r²SCAN": 1.41, "PBEsol": 1.74, "RPBE": 1.65, "optB86b-vdW": 1.68}, {"member": "HfN (Hf site)", "r²SCAN": 5.08, "PBEsol": 5.34, "RPBE": 5.08, "optB86b-vdW": 5.32}, {"member": "Ta₂N (Ta site)", "r²SCAN": 3.24, "PBEsol": 3.3, "RPBE": 3.28, "optB86b-vdW": 3.31}, {"member": "Ta₄N₅ (Ta site)", "r²SCAN": 4.25, "PBEsol": 4.9, "RPBE": 4.55, "optB86b-vdW": 4.78}, {"member": "Ta₅N₆ (Ta site)", "note": "Its own record lists a doubt.", "r²SCAN": 3.18, "PBEsol": 3.64, "RPBE": 3.45, "optB86b-vdW": 3.6}, {"member": "ordered Ta₄N₃ (Ta site)", "note": "Its own record lists a doubt.", "r²SCAN": 3.4, "PBEsol": 3.7, "RPBE": 3.5, "optB86b-vdW": 3.6}, {"member": "ordered TiTaN₂ (Ta site)", "r²SCAN": 3.68, "PBEsol": 4.35, "RPBE": 3.99, "optB86b-vdW": 4.23}, {"member": "ordered TiTaN₂ (Ti site)", "r²SCAN": 5.43, "PBEsol": 5.99, "RPBE": 5.6, "optB86b-vdW": 5.9}, {"member": "ε-TaN (Ta site)", "note": "Its own record lists a doubt.", "r²SCAN": 4.07, "PBEsol": 3.95, "RPBE": 3.96, "optB86b-vdW": 4.0}, {"member": "θ-TaN (Ta site)", "r²SCAN": 5.32, "PBEsol": 5.22, "RPBE": 5.08, "optB86b-vdW": 5.23}, {"member": "NbO-type WN (W site)", "r²SCAN": 3.83, "PBEsol": 3.98, "RPBE": 3.96, "optB86b-vdW": 3.96}, {"member": "tetragonal W₂N (W site)", "note": "Its own record lists a doubt.", "r²SCAN": 1.6, "PBEsol": 1.74, "RPBE": 1.7, "optB86b-vdW": 1.74}]}, {"quantity": "the migration barrier of the guest and a vacancy as a pair, along the easiest direction, in eV"}, {"quantity": "the activation energy at a fixed concentration of vacancies, in eV"}, {"quantity": "the binding energy of the lowest pair of the guest and a vacancy, positive where they attract, in eV"}]}